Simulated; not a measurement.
{"property": "cleavage", "host": "Ir", "host_structure": "fcc", "plane": "(1 1 1)", "series": ["The cleavage of fcc Ir", "The cleavage of fcc crystals on (1 1 1)"], "definition": "The work of separation is the energy to part the crystal at a cut, per unit area, and so is the sum of the two new faces' energies. The rigid one moves the two sides apart with no atom relaxed, and the traction is its slope with the opening. The cut is the one with the lowest relaxed work that was found in the plane's own cell, and the lowest work also counts any wider cell that was searched. Griffith's toughness is the stress intensity at which a sharp mode-I crack on this plane releases the lowest work, by anisotropic elasticity in plane strain. It is given as a range over the directions of the crack's front. It leaves out lattice trapping and plastic flow, so a ductile metal's real toughness is far higher. The z axis is the plane's normal, so a slab's upper face is (1 1 1).", "method": "r²SCAN in VASP 6.6.1 (a patched build), on 7 atoms that are 15.5 Å thick, in a cell of 2.72 × 2.72 Å at 60°, with about 12.5 Å of vacuum once they're apart. The learned potential PET-MAD ranked 1 cut of the plane's own cell, and searched the lowest for other forms, in 32 relaxations from shakes and bursts of heat. It searched 1 doubled cell and the 2×2 one likewise, for reconstructions and stepped cuts, in 179 more. r²SCAN then relaxed the starts that are listed, and every value and structure here is DFT's. No atom was added or removed, and a reconstruction of a longer period would be missed. Proposed forms in which a layer peels off, or a whole dense plane of a clean face slides onto other sites, were left out, since in a metastable crystal they begin another phase. The slab's middle, with 1 of its atoms, was held as in the crystal. The rest was relaxed on 169 k-points, and the energy is on 432 k-points, with Methfessel–Paxton smearing of 0.16 eV and, where its faces differ, a dipole correction. A relaxation had that only if the slab has a gap and its two vacuum levels differ by over 1 eV. The closed cell has the same points in the plane, and its cut was opened by lengthening its third vector, with fewer points along that as it opens, which can move the curve's tail by up to 3% of the work. All values are from plane waves to 600 eV and the PAW dataset Ir_sv_GW. Stresses were corrected for the basis's Pulay stress. Moments, parallel on each face, were tried on any d elements among the atoms that lose bonds. A magnetic state is given if it's over 4 meV lower, so where moments are just setting in, a traction can be too high by a few per cent of the peak. PBEsol, RPBE and r²SCAN+rVV10 repeated the key energies, and the traction at r²SCAN's peak, as single points on its structures, strained to their own lattices, but for r²SCAN+rVV10, which is on r²SCAN's. The other functionals had the starting moments of r²SCAN's magnetic states, and tried no others. Bader's charges are from critic2. Neighbours are listed out to 3.32 Å, or to 1.22 times the nearest one's distance if that is more, and gaps are those on the k-mesh. There is no spin–orbit coupling, zero-point motion or temperature.", "known_errors": "The main method missed its check against published measurements, most of them taken from abstracts or at second hand: Griffith's toughness was off by 64% (1.3 MPa√m) at the median of 12 measured planes of metallic crystals, and too low in 9, as plastic flow adds to the real one, and the order was right in 60% of the pairs whose measurements differ by over 30%. The plane of lowest toughness was one that is seen to cleave most readily in 36 of 47 crystals. In a sample of planes, a finer k-mesh or a thicker slab moved the work by under 1%, but by 3% where a face reconstructs deeply. Single points in a second code, our DFT code, on the same structures gave most works within 2%, and all within about 4%. With dispersion a slab still attracts its images: twice the vacuum raised such functionals' works by up to 0.013 J/m², which is 3% of a layered crystal's. A harder search of the wider cells was then added wherever a wider form competes, except in metallic elements, but such a plane may have a still lower one. The traction is that of the cut of the lowest rigid work, and on the learned potential another cut's peak is over 10% lower in 4% of planes.", "rigid_work_of_separation_J_per_m2": {"r2SCAN": 5.13, "PBEsol": 5.42, "RPBE": 4.22, "r2SCAN+rVV10": 6.0}, "relaxed_work_of_separation_J_per_m2": {"r2SCAN": 5.05, "PBEsol": 5.34, "RPBE": 4.16, "r2SCAN+rVV10": 5.9}, "agreement_on_the_lowest_work": "The methods span 1.74 J/m², or 34% of their mean size.", "peak_traction_GPa": {"r2SCAN": 42.8, "PBEsol": 45.1, "RPBE": 37.6, "r2SCAN+rVV10": 45.4}, "agreement_on_the_traction": "The methods span 7.8 GPa, or 18% of their mean size.", "opening_at_the_peak_r2SCAN_ang": 0.45, "Griffith_toughness_r2SCAN_MPa_sqrt_m": [1.8, 1.8], "stiffness_along_the_normal_r2SCAN_GPa": 750, "cut": {"bonds_broken_in_the_cell": "3 Ir–Ir of 2.72 Å", "outermost_atoms": "1 Ir on both faces", "gap_between_its_atomic_planes_ang": 2.22, "bonds_broken_per_nm2": 46.9, "rigid_work_per_broken_bond_r2SCAN_eV": 0.68}, "perfect_crystal_r2SCAN": {"space_group": "Fm-3m (225)", "conventional_cell_to_which_the_indices_refer": {"a_ang": 3.843}, "atoms": [{"element": "Ir", "neighbours_ang": "12 Ir at 2.718", "bader_charge_e": 0.0}]}, "rigid_opening_r2SCAN": {"columns": ["opening_ang", "energy_J_per_m2", "traction_GPa"], "rows": ["0 | 0.0 | -0.04", "0.15 | 0.235 | 27.5", "0.3 | 0.756 | 39.9", "0.45 | 1.387 | 42.8", "0.6 | 2.016 | 40.4", "0.8 | 2.761 | 33.7", "1.05 | 3.492 | 24.9", "1.4 | 4.179 | 15.0", "1.9 | 4.697 | 6.81", "2.6 | 4.983 | 2.21", "3.6 | 5.095 | 0.46", "apart | 5.127 | –"]}, "starts_on_the_coarser_mesh_r2SCAN": [{"start": "the rigid cut", "work_J_per_m2": 5.05, "ended": "as the one given"}, {"start": "a shake of the best", "work_J_per_m2": 5.05}], "relaxed_slab_r2SCAN": {"work_function_eV": 5.51, "outermost_atoms_of_either_face": [{"element": "Ir", "depth_ang": 0.0, "moved_outwards_ang": -0.06, "moved_sideways_ang": 0.0, "neighbours_ang": "3 Ir at 2.673, 6 Ir at 2.718", "bader_charge_e": -0.07}, {"element": "Ir", "depth_ang": 2.16, "moved_outwards_ang": 0.0, "moved_sideways_ang": 0.0, "neighbours_ang": "3 Ir at 2.673, 3 Ir at 2.707, 6 Ir at 2.718", "bader_charge_e": 0.08}], "structure": {"cell_ang": [[2.718, 0.0, 0.0], [1.359, 2.354, 0.0], [0.0, 0.0, 25.8]], "atoms_ang": ["Ir 1.359 0.785 6.308", "Ir 2.718 1.569 8.471", "Ir 4.077 2.354 10.678", "Ir 5.435 3.138 12.907", "Ir 6.794 3.923 15.136", "Ir 8.153 4.707 17.343", "Ir 9.512 5.492 19.506"]}}, "run_times": ["r²SCAN relaxation of the crystal, in VASP (1 atoms): 229 s on 16 vCPUs (AMD EPYC).", "a search of cuts and their faces on the learned potential PET-MAD (7 atoms): 72 s on 16 vCPUs (Intel Xeon).", "r²SCAN relaxation of a slab, in VASP (7 atoms): 286 s on 16 vCPUs (AMD EPYC).", "r²SCAN trial of moments, in VASP (7 atoms): 450 s on 16 vCPUs (AMD EPYC).", "r²SCAN relaxation of a slab, from a shake, in VASP (7 atoms): 683 s on 16 vCPUs (AMD EPYC).", "r²SCAN single point of the closed cell, in VASP (7 atoms): 582 s on 16 vCPUs (AMD EPYC).", "r²SCAN single point of a slab, in VASP, 2 runs (7 atoms): 525 to 754 s each on 16 vCPUs (AMD EPYC).", "r²SCAN single point of a partly opened cut, in VASP, 10 runs (7 atoms): 223 to 924 s each on 16 vCPUs (AMD EPYC, Intel Xeon).", "PBEsol relaxation of the crystal, in VASP (1 atoms): 30 s on 16 vCPUs (AMD EPYC).", "PBEsol single point of the closed cell, in VASP (7 atoms): 182 s on 16 vCPUs (AMD EPYC).", "PBEsol single point of a slab, in VASP, 2 runs (7 atoms): 117 to 156 s each on 16 vCPUs (AMD EPYC).", "PBEsol single point of a partly opened cut, in VASP (7 atoms): 171 s on 16 vCPUs (AMD EPYC).", "RPBE relaxation of the crystal, in VASP (1 atoms): 33 s on 16 vCPUs (AMD EPYC).", "RPBE single point of the closed cell, in VASP (7 atoms): 329 s on 16 vCPUs (AMD EPYC).", "RPBE single point of a slab, in VASP, 2 runs (7 atoms): 101 to 206 s each on 16 vCPUs (AMD EPYC).", "RPBE single point of a partly opened cut, in VASP (7 atoms): 155 s on 16 vCPUs (AMD EPYC).", "r²SCAN+rVV10 single point of the closed cell, in VASP (7 atoms): 276 s on 16 vCPUs (AMD EPYC).", "r²SCAN+rVV10 single point of a slab, in VASP, 2 runs (7 atoms): 209 to 343 s each on 16 vCPUs (AMD EPYC).", "r²SCAN+rVV10 single point of a partly opened cut, in VASP (7 atoms): 450 s on 16 vCPUs (Intel Xeon).", "a search of faces in a wider cell on the learned potential PET-MAD, 2 runs (14 to 28 atoms): 138 to 444 s each on 16 vCPUs (AMD EPYC).", "r²SCAN phonons and stiffness of the unstrained crystal, in VASP (32 atoms): 2,692 s on 32 vCPUs (AMD EPYC)."]}